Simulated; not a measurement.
{"series": "Knocking Hf, kicked with any ligands of its own, off fluorinated monoclinic HfO₂(-111), with 18.3 F per nm², along the normal, after a modification (O replaced by 2 F)", "what_changes": "the coverage, and with it the site", "about": "These values are gathered from the members' own records, and the series may have further members that aren't given here. A pair of members is compared in the methods that have both. The methods disagree on it if two put it in opposite orders, each by more than any stated margin, and it's otherwise too close to tell if one is within that margin. Signs are counted likewise. A percentage is null where the mean size is within the margin. Agreement between methods doesn't show that they're right.", "quantities": [{"quantity": "the least kick that takes it off, in eV", "methods_and_checks": ["Molecular dynamics in r²SCAN in VASP, on few k-points, with each threshold found to within 3%. Where surfaces are compared, each has one site, chosen for its few bonds to the host, and beside a foreign atom if any is. It needn't be the easiest site. A group's atoms all get the same velocity, and the threshold for a recoil of just one of them could be quite different. A sample was searched again in other functionals. Three thresholds in r²SCAN were checked against electron-beam damage. A threshold's largest part is the energy to free an atom, which was checked by 24 elements' cohesive energies, without zero-point or spin–orbit terms. In r²SCAN those are a mean of 0.36 eV (6%) off, and the differences between elements 0.51 eV (25%), of which 94% have the right sign. The three thresholds meet the marks that were set beforehand, and those differences miss theirs, of 20%. Neither check has a surface of this sort, so it's unchecked."], "members": [{"member": "none: HfF from atom 111, with 7 bonds to F and O", "note": "HfF₃ leaves. Its own record lists doubts.", "r²SCAN": 13.5}, {"member": "3 in the cell, or 2.3 per nm²: HfF₂ from atom 100, with 5 bonds to F", "note": "HfF₄ leaves. After a weaker kick it comes back while moving fast sideways, and might then bounce off. Its own record lists doubts.", "r²SCAN": 9.55}]}, {"quantity": "the frozen removal energy, in eV", "methods_and_checks": ["In VASP, on few k-points. The energy to take the kicked atoms far away with every atom frozen, theirs and the slab's, as single points on the r²SCAN structure. The slab and the free atoms are each neutral, and each the lowest that a few starting spins led to. The other methods start from r²SCAN's electronic states, and only rVV10 has long-range dispersion. Nothing relaxes, so it's more than a desorption energy. It can't be measured."], "members": [{"member": "none: HfF from atom 111, with 7 bonds to F and O", "note": "Its own record lists doubts.", "r²SCAN": 20.27, "r²SCAN+rVV10": 20.67, "PBEsol": 19.78, "RPBE": 17.59, "HSE06": 20.13}, {"member": "3 in the cell, or 2.3 per nm²: HfF₂ from atom 100, with 5 bonds to F", "note": "Its own record lists doubts.", "r²SCAN": 15.6, "r²SCAN+rVV10": 15.85, "PBEsol": 14.78, "RPBE": 13.35, "HSE06": 16.02}], "agreement": {"margin": 0.1, "all methods": {"on_each_member's_sign": {"agree": 2, "disagree": 0}, "on_each_pair's_order": {"agree": 1, "disagree": 0}}, "r²SCAN+rVV10 against r²SCAN": {"on_each_member's_sign": {"agree": 2, "disagree": 0}, "on_each_pair's_order": {"agree": 1, "disagree": 0}, "mean_difference": 0.325, "mean_absolute_difference_as_percent_of_the_mean_size": 1.8, "mean_absolute_difference_in_changes_between_members_as_percent_of_their_mean_size": 3.2}, "PBEsol against r²SCAN": {"on_each_member's_sign": {"agree": 2, "disagree": 0}, "on_each_pair's_order": {"agree": 1, "disagree": 0}, "mean_difference": -0.655, "mean_absolute_difference_as_percent_of_the_mean_size": 3.7, "mean_absolute_difference_in_changes_between_members_as_percent_of_their_mean_size": 7.1}, "RPBE against r²SCAN": {"on_each_member's_sign": {"agree": 2, "disagree": 0}, "on_each_pair's_order": {"agree": 1, "disagree": 0}, "mean_difference": -2.46, "mean_absolute_difference_as_percent_of_the_mean_size": 13.7, "mean_absolute_difference_in_changes_between_members_as_percent_of_their_mean_size": 9.2}, "HSE06 against r²SCAN": {"on_each_member's_sign": {"agree": 2, "disagree": 0}, "on_each_pair's_order": {"agree": 1, "disagree": 0}, "mean_difference": 0.14, "mean_absolute_difference_as_percent_of_the_mean_size": 1.6, "mean_absolute_difference_in_changes_between_members_as_percent_of_their_mean_size": 12.0}}}]}